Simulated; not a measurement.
{"formula": "Sr3BiP", "space_group": "Pnma", "property": "dielectric response", "method": {"name": "r²SCAN perturbation theory for the field, and r²SCAN+rVV10 finite displacements for the vibrations, at 0 K", "program": "dft", "known_error": "In our tests against measurements, in r²SCAN, electronic permittivities of main-group and closed-shell compounds were typically 4% too high (65 crystals), and static ones under 20 were 4% off (85, mostly measured at room temperature)."}, "notes": ["In our tests on crystals that have gaps under 1.5 eV and no Pb or Bi, the electronic permittivity was up to 40% off.", "The indices and the reflectance, at normal incidence, hold well below the gap and above the vibrations, and the polarisability is by Clausius and Mossotti's relation. A single permittivity is a mean over directions, and the single index and the reflectance follow from the mean electronic permittivity. The principal indices are listed lowest first, and the birefringence is their spread.", "Tensors have x along a and y in the plane of a and b, and a Born tensor is that of the atom at its site's listed position, with a row for each direction of the field. An element's sites are numbered in the structure's order.", "The listed frequencies are harmonic, at Γ and transverse, with each degenerate set given once. Stability away from Γ wasn't calculated.", "The remaining notes are on the crystal's structure and ground state.", "Without spin–orbit coupling, the gap in r²SCAN+rVV10 of a compound of Pb, Bi or Po can be far wider than the real one, as it is in PbTe and Bi₂Te₃.", "With spin–orbit coupling a gap in r²SCAN+rVV10 is usually too narrow, so it needn't be nearer the real one than the gap without."], "caution": "Some of these results are doubtful; see the notes after them.", "values": {"static_permittivity": 17.6, "electronic_permittivity": 7.87, "ionic_permittivity": 9.72, "refractive_index": 2.8, "principal_refractive_indices": [2.771, 2.794, 2.85], "birefringence": 0.079, "reflectance_below_the_gap": 0.225, "electronic_polarisability_Å3_per_formula_unit": 30.6, "static_permittivity_tensor": [[16.0, 0, 0], [0, 21.2, 0], [0, 0, 15.6]], "electronic_permittivity_tensor": [[8.12, 0, 0], [0, 7.81, 0], [0, 0, 7.68]], "born_charges_e": [{"site": "Sr1", "mean": 2.06, "tensor": [[2.03, 0, -0.33], [0, 2.15, 0], [-0.27, 0, 2.0]]}, {"site": "Sr2", "mean": 2.16, "tensor": [[2.26, 0.08, -0.04], [0, 2.12, 0.42], [0, 0.37, 2.11]]}, {"site": "Bi", "mean": -2.92, "tensor": [[-3.0, 0, -0.08], [0, -2.93, 0], [0.08, 0, -2.84]]}, {"site": "P", "mean": -3.46, "tensor": [[-3.55, -0.19, 0.29], [-0.33, -3.47, -0.17], [-0.22, 0.36, -3.38]]}], "infrared_active_frequencies_cm-1": [44, 47, 49, 62, 72, 75, 77, 78, 92, 99, 99, 112, 112, 114, 117, 120, 223, 228, 230, 236, 238, 241, 253, 255, 271], "permittivity_that_each_adds": [2.98, 0.66, 0.03, 1.39, 0.47, 0.39, 0.09, 0.04, 0.02, 0.12, 0.01, 0.2, 0.07, 0.32, 0.56, 0.29, 0.23, 0.14, 0.72, 0.0, 0.01, 0.44, 0.49, 0.01, 0.05], "other_optical_frequencies_cm-1": [30, 45, 46, 47, 50, 51, 54, 56, 65, 69, 70, 73, 76, 77, 86, 95, 99, 112, 113, 113, 116, 123, 127, 128, 131, 134, 155, 167, 173, 226, 240, 255], "highest_polar_longitudinal_frequency_cm-1": 281}, "structure": {"cell": {"a": 8.311, "b": 11.267, "c": 7.872}, "sites": [["Sr", "4c", 0.043, 0.25, 0.1076], ["Sr", "8d", 0.1959, 0.0546, 0.6923], ["Bi", "4c", 0.4317, 0.25, 0.9802], ["P", "4a", 0, 0, 0]], "relaxed_in": "r²SCAN+rVV10", "starting_structure": "a guess, made by putting other elements into another crystal's structure, and relaxing or resizing it with learned potentials"}, "ground_state": {"method": "r²SCAN+rVV10", "program": "dft", "energy_above_hull_meV_per_atom": 0, "magnetic_order": "none"}, "notes_on_the_results": {"notes": ["The least direct gap is only 1.09 eV in r²SCAN+rVV10, whose gaps are usually too narrow, and spin–orbit coupling is left out, so the electronic permittivity and the figures that follow from it may be far off.", "Of the 9.72 that the ions add to the mean permittivity, 2.98 comes from the vibration at 44 cm⁻¹ (kinetic energy 73% Sr and 24% Bi) and 1.39 from that at 62 cm⁻¹ (74% Sr and 25% Bi). The polar vibrations' mean frequency, weighted by what each adds and taken over inverse squares, is 62 cm⁻¹.", "The lowest optical vibration's kinetic energy is 51% Bi and 47% Sr, and the highest one's 95% P.", "The structure's symmetry forbids piezoelectricity."]}, "run_times": {"this_property": ["r²SCAN+rVV10 finite-difference Γ-point phonons with their ground state (20 atoms, 36 k-points): 2.5 min on 16 vCPUs (AMD EPYC).", "r²SCAN DFPT permittivity and Born charges with their ground state (20 atoms, 36 k-points, 144-point k-mesh for the density and further k-points of its own for the field's response): 2.8 min on 16 vCPUs (AMD EPYC).", "Together these used 84 vCPU-minutes."]}}